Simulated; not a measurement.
{"formula": "RaSrCaMoO6", "space_group": "F-43m", "property": "relaxed structure and formation energy", "method": {"name": "r²SCAN", "program": "dft", "known_error": "On oxides and halides in our tests, it missed measured formation enthalpies by 0.07 eV per atom and volumes by 1% on average."}, "notes": ["A learned potential took the relaxation's first steps, and DFT finished it. No distortion of lower symmetry was looked for, except any that an order of spins or orbitals brings, so the crystal may be unstable against one.", "The values with spin–orbit coupling rest on a further run, with no atom moved. All the others leave it out.", "The hull is built from a list of measured and predicted phases of these elements, in the same method. Most of those were relaxed by a learned potential and then loosely by DFT, which in a few left the potential's cell as it was.", "In our tests the cohesive energies of 22 transition metals missed by 0.4 eV per atom on average, and a compound carries its elements' errors in proportion.", "Our list of phases has no other structure of this formula, so none was compared.", "Nearly all the compounds of Ra from which the hull is built are copies of like elements' compounds, so a missing competing phase is likelier than usual.", "Radium has no stable isotope, so this crystal is radioactive.", "The gap in r²SCAN is typically 20 to 30% too narrow, by our tests."], "values": {"formation_energy_eV_per_atom": -2.869, "energy_above_hull_meV_per_atom": 43, "cohesive_energy_eV_per_atom": 5.67, "band_gap_eV": 2.49, "gap_is_direct": false, "least_direct_gap_eV": 2.53, "density_g_per_cm3": 6.17, "volume_Å3_per_atom": 14.68, "magnetic_order": "none", "formation_energy_with_spin_orbit_eV_per_atom": -2.869, "band_gap_with_spin_orbit_eV": 2.49, "least_direct_gap_with_spin_orbit_eV": 2.53, "dimensions_of_bonding": 3, "is_polar": false, "nearest_neighbours_Å": {"Mo–O": 1.92, "Ca–O": 2.27, "Ra–O": 2.97, "Sr–O": 2.97}, "neighbours": {"Ra": "12 O at 2.97 Å [RaO₁₂ cuboctahedron]", "Sr": "12 O at 2.97 Å [SrO₁₂ cuboctahedron]", "Ca": "6 O at 2.27 Å [CaO₆ octahedron]", "Mo": "6 O at 1.92 Å [MoO₆ octahedron]", "O": "1 Mo at 1.92 Å, 1 Ca at 2.27 Å, 2 Sr at 2.97 Å and 2 Ra at 2.97 Å"}, "shortest_distances_of_other_pairs_Å": {"Ra–Ca": 3.63, "Ra–Mo": 3.63, "Sr–Ca": 3.63, "Sr–Mo": 3.63}, "lowest_mixture_of_other_formulas": [{"formula": "Ra2CaMoO6", "space_group": "Fm-3m", "share_of_atoms": 0.5, "formation_energy_eV_per_atom": -2.893, "structure_is_by_analogy": true}, {"formula": "Sr2CaMoO6", "space_group": "P2_1/c", "share_of_atoms": 0.5, "formation_energy_eV_per_atom": -2.933, "structure_is_from": "the Materials Project"}], "energy_above_that_mixture_meV_per_atom": 43}, "structure": {"cell": {"a": 8.374}, "sites": [["Ra", "4a", 0, 0, 0], ["Sr", "4b", 0.5, 0.5, 0.5], ["Ca", "4c", 0.25, 0.25, 0.25], ["Mo", "4d", 0.75, 0.75, 0.75], ["O", "24g", 0.5209, 0.25, 0.25]], "relaxed_in": "r²SCAN", "before_relaxation": {"source": "a guess, made by putting other elements into another crystal's structure, with its cell estimated from like compounds, by learned potentials and a fit to DFT's volumes", "space_group": "F-43m", "cell": {"a": 8.371}, "sites": [["Ra", "4a", 0, 0, 0], ["Sr", "4b", 0.5, 0.5, 0.5], ["Ca", "4c", 0.25, 0.25, 0.25], ["Mo", "4d", 0.75, 0.75, 0.75], ["O", "24g", 0.5201, 0.25, 0.25]]}}, "notes_on_the_results": {"notes": ["Through its 12 O, Ra shares faces with 6 Sr, 4 Ca and 4 Mo, and corners with 12 Ra. Through its 12 O, Sr shares faces with 6 Ra, 4 Ca and 4 Mo, and corners with 12 Sr. Through its 6 O, Ca shares faces with 4 Ra and 4 Sr, and corners with 6 Mo. Through its 6 O, Mo shares faces with 4 Ra and 4 Sr, and corners with 6 Ca.", "The formation energy is relative to bcc Ra, fcc Sr (ferromagnetic in r²SCAN, unlike the real metal; the moments lower that metal by about 8 meV per Sr atom), fcc Ca, bcc Mo and O₂ molecules.", "The relaxed crystal is itself among the listed phases, one built by analogy with a form of BaSrCaMoO₆.", "No moments survive from a start with parallel spins.", "The band gap is indirect, from Γ to X. The least direct gap lies at X."]}, "run_times": {"relaxation_and_ground_state": ["The learned potential PET-MAD, first guess at the structure, which DFT may not use (10 atoms): 13 s on 4 vCPUs (AMD EPYC).", "r²SCAN single point, 3 runs (10 atoms): from 7 s (4×4×4 k-mesh) to 28 s (4×4×4 k-mesh, spin-polarised) on 4 vCPUs (Intel Xeon), summing to 55 s.", "r²SCAN relaxation (10 atoms, 4×4×4 k-mesh, 4 steps): 32 s on 4 vCPUs (Intel Xeon).", "r²SCAN single point with band energies, 3 runs (10 atoms, 4×4×4 k-mesh): from 10 s (bands at 11 k-points) to 17 s (bands at 33 k-points) on 4 vCPUs (Intel Xeon), summing to 39 s.", "r²SCAN+SOC single point with band energies (10 atoms, 4×4×4 k-mesh, bands at 8 k-points): 47 s on 4 vCPUs (Intel Xeon).", "Together these used 12 vCPU-minutes."]}}